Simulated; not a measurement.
{"formula": "MgMnO2", "space_group": "R-3m", "property": "magnetocrystalline anisotropy and orbital moments", "method": {"name": "r²SCAN with spin–orbit coupling, in the projected form, by second variation", "program": "dft", "known_error": "On insulators with first-row d³ or high-spin d⁵ ions in our tests, it missed the measured anisotropy by up to 0.35 meV per magnetic atom. On eight of those in the DFT code, second variation missed by up to 0.13 meV, which was half of that crystal's measured value, and gave the wrong sign for one with a tiny anisotropy. r²SCAN has no unique form for spins that can tilt. On 60 random magnets with small cells, in the DFT code but with older PAW data and coarser k-meshes, the spin–orbit part in its multicollinear form, which we trust less, differed from the projected form's by a median of 21%, and had the other sign for 6. In the projected form, second variation came within 10% of self-consistent runs for 56 of the 58 of those that had both."}, "notes": ["These values belong to the calculated collinear order, which may well not be the real one, and another order would have others.", "The anisotropy is for 0 K, and includes the dipolar energy. We haven't tested the orbital moments against measurements.", "The remaining notes are on the crystal's structure and ground state.", "In our tests on oxides of divalent Mn or Ni, the gap in r²SCAN with a U was mostly too narrow, by up to 1.8 eV.", "r²SCAN+U can choose the wrong magnetic order, or give one to a crystal that really has none."], "caution": "The crystal's structure or ground state is in some doubt; see the notes after the results.", "structure": {"cell": {"a": 3.049, "c": 15.12}, "sites": [["Mg", "3a", 0, 0, 0], ["Mn", "3b", 0, 0, 0.5], ["O", "6c", 0, 0, 0.2553]], "relaxed_in": "r²SCAN+U (U = 1.7 eV on Mn)", "starting_structure": "a calculated one from the Alexandria database"}, "values": {"anisotropy_constant_MJ_per_m3": 0.057, "anisotropy_energy_meV_per_magnetic_atom": 0.015, "easy_axis": "[0.50 1 −0.32]", "hard_axis": "a", "direction_is_clear_of_the_known_error": false, "orbital_moments_μB": {"spins along [0.50 1 −0.32]": {"Mn": 0.002}, "spins along [0.50 1 0.09]": {"Mn": 0.002}}}, "ground_state": {"method": "r²SCAN+U", "program": "dft", "energy_above_hull_meV_per_atom": 18, "magnetic_order": "antiferromagnetic"}, "notes_on_the_results": {"notes": ["In the calculated order, spins are opposed in 2/3 of the Mn–Mn pairs at 3.05 Å. The real crystal's pattern can be another.", "Spin–orbit coupling is added to the collinear state by second variation. In r²SCAN the spin moments within atomic spheres are Mn ±4.20, O ±0.04 μB. This calculation leaves out the U, so its moments and gap differ from the ground state's. Without spin–orbit coupling, and on a rough k-mesh, the gap is about 2.3 eV.", "The easiest direction comes out as [0.50 1 −0.32]. Spins along [0.50 1 0.09] cost 0.0145 meV per magnetic atom more, and along a, the hardest, 0.1302. The barrier between the first two is K = 0.057 MJ/m³. K is less than semilocal functionals usually miss by in an insulator, so which direction is easier isn't settled. The order has less symmetry than the crystal, and this is for the domain whose spins are reversed by the shortest step along [110] and kept by that along a.", "In meV per magnetic atom, the energy along [0.50 1 0.09] less that along [0.50 1 −0.32] is made of +0.0055 from spin–orbit coupling in second variation and +0.0090 from the dipolar fields between the atoms (without a sample's shape). Half the change in each element's spin–orbit energy is Mg +0.0000, Mn +0.0068, O −0.0011. That splits what two elements cause together equally between them, and would add up to the first part if second order were exact.", "Orbital moments are means over a site's atoms, projected on orthogonalised (Löwdin) atomic orbitals, in second variation, and positive where parallel to the atom's spin.", "The dipolar part is summed over the spin density of the run without spin–orbit coupling. It leaves out each atom's field on itself, taking an atom to be all the points that lie nearest to it. With touching spheres as the atoms, it would be +0.0074 meV per magnetic atom, in place of +0.0090.", "In its projected form, r²SCAN sees the spin density only along the direction that is being tested, so a tilt of the spins away from that direction has no exchange field.", "The finest k-mesh has 480 points, with a smearing of 0.05 eV. The directions are compared by their free energies at that smearing. The PAW data and the cutoff, of 594 eV, are the defaults of the DFT code.", "The remaining notes are on the crystal's structure and ground state.", "A non-collinear magnetic order, of which none was calculated, is likely to be lower.", "In its magnetic order, a distortion shifts atoms by up to 0.03 Å, which is averaged out in the structure that is given."]}, "run_times": {"this_property": ["r²SCAN single point (16 atoms, 60 k-points, spin-polarised): 22 s on 4 vCPUs (Intel Xeon).", "NumPy and SciPy, dipolar sum over the spin density: 12 s on 4 vCPUs (Intel Xeon).", "r²SCAN single point with force-theorem magnetic anisotropy, continued from the converged state (16 atoms, 60 k-points, 480-point k-mesh for the non-self-consistent bands, spin-polarised): 6.3 min on 4 vCPUs (Intel Xeon).", "Together these used 27 vCPU-minutes."]}}